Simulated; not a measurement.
{"formula": "SrLaO2Br", "space_group": "Cmcm", "property": "band gap", "method": {"name": "HSE06, without phonons or spin–orbit coupling, but for the values that name the coupling", "program": "dft", "known_error": "In our tests on crystals other than halides to which it gave 4 to 6 eV, HSE06 missed 14 measured band gaps by 0.4 eV on average, nearly always too narrow, and 28 edges of absorption by as much, either way."}, "notes": ["Coordinates of k are in the reciprocal axes of the conventional cell."], "values": {"band_gap_eV": 4.26, "gap_type": "indirect", "valence_top_at": "zone-boundary point k = (0.5, 0.5, 0)", "conduction_bottom_at": "Γ", "least_direct_gap_eV": 4.41, "least_direct_gap_at": "Γ", "band_gap_with_spin_orbit_eV": 4.26}, "structure": {"cell": {"a": 5.9, "b": 13.195, "c": 5.874}, "sites": [["Sr", "4c", 0, 0.0872, 0.25], ["La", "4c", 0, 0.4185, 0.25], ["O", "8e", 0.2622, 0, 0], ["Br", "4c", 0, 0.7518, 0.25]], "relaxed_in": "r²SCAN", "starting_structure": "a calculated one, made by putting other elements into a structure from the Materials Project or the Crystallography Open Database and relaxing it with the learned potential PET-OMat"}, "ground_state": {"method": "r²SCAN", "program": "dft", "energy_above_hull_meV_per_atom": 14, "band_gap_eV": 3.59, "magnetic_order": "none"}, "notes_on_the_results": {"notes": ["Spin–orbit coupling doesn't change the gap in r²SCAN on this structure, and so is taken not to change HSE06's."]}, "run_times": {"this_property": ["HSE06 single point with band energies (10 atoms, 36 k-points, bands at 4 k-points): 13 s on 16 vCPUs (Intel Xeon).", "r²SCAN+SOC single point with band energies (10 atoms, 36 k-points, with a search for the band edges over many further k-points): 7 s on 16 vCPUs (AMD EPYC).", "Together these used 5.3 vCPU-minutes.", "Of these, the runs added for a study of the band edges with spin–orbit coupling (methods run: r²SCAN+SOC) used 1.9 vCPU-minutes.", "A calculation may also rest on runs that weren't added for it."]}}